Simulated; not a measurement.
{"material": "amorphous Al₀.₈Zn₀.₂O₁.₄ on monolayer WS₂", "family": "amorphous insulators on monolayer channels", "design": {"channel": "WS2", "host": "Al", "guest": "Zn", "share": 0.2, "nitrogen": 0}, "what": "one cell of amorphous Al₀.₈Zn₀.₂O₁.₄", "formula": "Al44Zn11O77", "method": "Quenched from the melt with the learned potential PET-MAD, which also gave the vibrations, and relaxed with its cell in r²SCAN (our DFT code). The gap with vibrations is from one snapshot, so its difference from the gap at rest is noisy. A gap is at Γ. It passes over one filled level for every 20 anions, and up to as many empty ones that are spread over fewer than ten atoms. Our DFT code is version 0.2.0, and VASP is version 6.6.1, in our patched build r10. PET-MAD gives forces in two ways, as the gradient of its energy and by a quicker direct prediction, which needn't agree with it. This cell was quenched with the gradient, and the glasses in the method's own check against measurements with the direct forces. The optical permittivity is from r²SCAN in VASP.", "check_against_measurements": {"summary": "This method failed its check, against 20 barriers for holes by photoemission on MoS₂ and WS₂ of one or more layers. A change of insulator was 1.31 eV off (root mean square), where 0.5 was allowed and predicting no change gives 1.28. The values were 1.0 eV off, and the worst, one each of TiO₂ and ZnO, 2.5 eV. Three changes of channel on silica were 0.95 eV off, against 0.57. Six conduction edges by internal photoemission were from 0.4 eV too low to 1.4 eV too high. These figures are from before hydrogen was tethered to the anions in the melt. The channel's gap, which the barrier for electrons subtracts, is unchecked, as are the density, the permittivity and the bonds.", "properties": {}}, "caveats": ["By our own rule, a cell is partly crystallised if its cations' strongest Bragg peak is over half a perfect crystal's. Glassy ones have 0.15 to 0.4 of it, and some lie between.", "The hybrid's gaps of these glasses can miss those of real films by about 2 eV either way. Silica's is 9.9 eV against a measured 8.9 (Afanas'ev and Stesmans, 2000)."], "quench_ps": 14.7, "partly_crystallised": false, "density_g_cm3": 3.416, "optical_permittivity_zz": 2.826, "gap_ev": {"r2scan": 3.646, "hse06": 4.843, "dielectric_dependent_pbe0": 6.631, "dielectric_dependent_pbe0_with_vibrations": 6.296}, "cations": {"Al": {"anions_around": 4.409, "median_bond_angstrom": 1.795}, "Zn": {"anions_around": 3.818, "median_bond_angstrom": 1.973}}, "largest_force_left_ev_angstrom": 0.037, "structure_from_learned_potential": {"lattice_angstrom": [[11.535, 0.0, 0.0], [0.0, 11.535, 0.0], [0.0, 0.0, 11.535]], "sites_fractional": [["O", 0.4324, 0.5685, 0.1292], ["O", 0.9729, 0.1975, 0.5125], ["O", 0.937, 0.8268, 0.2901], ["Al", 0.5053, 0.3643, 0.6361], ["Al", 0.326, 0.0334, 0.9402], ["Zn", 0.4936, 0.9832, 0.2232], ["O", 0.5739, 0.5693, 0.9083], ["O", 0.2392, 0.7147, 0.1429], ["Al", 0.7815, 0.4558, 0.4334], ["O", 0.7007, 0.459, 0.3009], ["Al", 0.881, 0.4775, 0.7725], ["Zn", 0.5027, 0.5774, 0.748], ["O", 0.5095, 0.3589, 0.2176], ["Al", 0.0337, 0.2957, 0.925], ["Zn", 0.8472, 0.01, 0.7526], ["O", 0.848, 0.7807, 0.8676], ["Al", 0.2372, 0.2223, 0.0388], ["Zn", 0.18, 0.4253, 0.2651], ["O", 0.9681, 0.2137, 0.0316], ["Al", 0.2752, 0.879, 0.3859], ["Al", 0.5488, 0.5104, 0.2278], ["Al", 0.4259, 0.8357, 0.0076], ["O", 0.1718, 0.3387, 0.9707], ["Zn", 0.2081, 0.714, 0.58], ["O", 0.4861, 0.6001, 0.3283], ["O", 0.7685, 0.321, 0.5006], ["Al", 0.2867, 0.2839, 0.4775], ["O", 0.3619, 0.3674, 0.5862], ["O", 0.5907, 0.9346, 0.7213], ["O", 0.1704, 0.9039, 0.2802], ["O", 0.799, 0.5579, 0.8964], ["O", 0.1914, 0.5925, 0.9311], ["O", 0.337, 0.7445, 0.3542], ["O", 0.6523, 0.6245, 0.1531], ["O", 0.8712, 0.6378, 0.2565], ["Zn", 0.7031, 0.9397, 0.406], ["O", 0.8397, 0.4487, 0.1029], ["Al", 0.9893, 0.5631, 0.5741], ["Zn", 0.8498, 0.2847, 0.1165], ["Al", 0.1876, 0.8602, 0.134], ["O", 0.0549, 0.3066, 0.3113], ["O", 0.2037, 0.3997, 0.7506], ["Al", 0.649, 0.7831, 0.116], ["Al", 0.2731, 0.4936, 0.636], ["O", 0.7852, 0.1253, 0.646], ["O", 0.2499, 0.0042, 0.814], ["O", 0.2563, 0.2174, 0.189], ["O", 0.6177, 0.7951, 0.954], ["O", 0.5925, 0.0366, 0.47], ["Al", 0.1423, 0.6147, 0.0723], ["O", 0.4711, 0.9656, 0.9341], ["Al", 0.2389, 0.4552, 0.8863], ["O", 0.3398, 0.6006, 0.5454], ["O", 0.9713, 0.4309, 0.8961], ["Al", 0.4429, 0.059, 0.4652], ["Al", 0.3966, 0.2588, 0.274], ["O", 0.8016, 0.7973, 0.082], ["O", 0.0447, 0.0784, 0.2148], ["Al", 0.3877, 0.686, 0.219], ["O", 0.3007, 0.9235, 0.0517], ["O", 0.0081, 0.9687, 0.4542], ["Al", 0.9373, 0.8546, 0.5304], ["O", 0.5012, 0.3674, 0.788], ["O", 0.3919, 0.9696, 0.3534], ["Al", 0.4533, 0.3096, 0.9176], ["O", 0.8648, 0.011, 0.0858], ["O", 0.3333, 0.5694, 0.7662], ["O", 0.743, 0.9908, 0.8897], ["Al", 0.849, 0.9062, 0.9667], ["Al", 0.9316, 0.7589, 0.1524], ["O", 0.5395, 0.7379, 0.527], ["O", 0.1155, 0.7519, 0.7789], ["Al", 0.6469, 0.6382, 0.5792], ["Al", 0.7098, 0.6852, 0.869], ["O", 0.126, 0.044, 0.656], ["O", 0.1588, 0.0981, 0.9914], ["O", 0.654, 0.931, 0.1979], ["Al", 0.7389, 0.2745, 0.6443], ["O", 0.3871, 0.0096, 0.5977], ["Zn", 0.6545, 0.4192, 0.8788], ["O", 0.7968, 0.8265, 0.4699], ["Al", 0.8625, 0.708, 0.3922], ["Al", 0.0106, 0.0577, 0.0534], ["Al", 0.0158, 0.3335, 0.4558], ["O", 0.1381, 0.5636, 0.5962], ["O", 0.4086, 0.2005, 0.4214], ["O", 0.4816, 0.1475, 0.1896], ["O", 0.98, 0.0011, 0.8909], ["Zn", 0.6141, 0.072, 0.6346], ["O", 0.6536, 0.6802, 0.726], ["O", 0.9797, 0.7068, 0.4968], ["O", 0.0427, 0.8738, 0.0901], ["Al", 0.0792, 0.0876, 0.5193], ["Al", 0.2605, 0.9466, 0.6631], ["O", 0.3642, 0.1877, 0.9564], ["Al", 0.7632, 0.0451, 0.1917], ["Al", 0.2578, 0.7015, 0.821], ["O", 0.4823, 0.7979, 0.1466], ["O", 0.3788, 0.7137, 0.9327], ["O", 0.7221, 0.1927, 0.1636], ["Al", 0.1041, 0.0642, 0.8146], ["O", 0.7596, 0.6022, 0.4801], ["Al", 0.5835, 0.2484, 0.1367], ["O", 0.324, 0.8057, 0.7148], ["O", 0.1479, 0.3261, 0.5423], ["O", 0.3011, 0.366, 0.3479], ["O", 0.2167, 0.87, 0.5253], ["O", 0.7637, 0.3749, 0.7571], ["O", 0.9401, 0.4692, 0.4486], ["O", 0.9177, 0.6162, 0.7053], ["O", 0.3726, 0.4334, 0.9588], ["Al", 0.1356, 0.1809, 0.282], ["Al", 0.0213, 0.9501, 0.3003], ["Al", 0.9135, 0.5306, 0.9978], ["O", 0.0569, 0.2167, 0.7938], ["Al", 0.09, 0.3258, 0.6865], ["O", 0.5851, 0.3027, 0.9941], ["O", 0.8133, 0.0516, 0.3347], ["O", 0.5903, 0.2405, 0.6258], ["O", 0.1881, 0.1384, 0.4215], ["O", 0.5716, 0.5013, 0.6035], ["O", 0.1147, 0.4925, 0.1461], ["O", 0.9905, 0.652, 0.0515], ["O", 0.929, 0.8791, 0.6768], ["Al", 0.9634, 0.7549, 0.7662], ["Al", 0.6072, 0.9303, 0.8694], ["O", 0.9688, 0.4116, 0.6599], ["Zn", 0.4756, 0.8453, 0.6442], ["Al", 0.4303, 0.6637, 0.4503], ["Al", 0.4377, 0.5738, 0.9792], ["Al", 0.7729, 0.5439, 0.1995], ["Zn", 0.8185, 0.1561, 0.4607]]}, "structure_after_r2scan": {"lattice_angstrom": [[11.455, -0.009, 0.227], [-0.009, 11.337, 0.263], [0.227, 0.263, 11.757]], "sites_fractional": [["O", 0.4346, 0.5698, 0.1378], ["O", 0.9741, 0.1829, 0.5155], ["O", 0.9204, 0.8285, 0.2857], ["Al", 0.5089, 0.3778, 0.6423], ["Al", 0.3132, 0.0355, 0.9454], ["Zn", 0.4928, 0.9812, 0.2221], ["O", 0.5769, 0.5726, 0.9104], ["O", 0.2312, 0.6996, 0.1518], ["Al", 0.7881, 0.4529, 0.4317], ["O", 0.7039, 0.456, 0.3071], ["Al", 0.8849, 0.47, 0.7681], ["Zn", 0.5074, 0.5817, 0.7546], ["O", 0.5154, 0.3617, 0.2182], ["Al", 0.0407, 0.293, 0.9198], ["Zn", 0.8017, 0.9787, 0.7282], ["O", 0.8474, 0.7789, 0.8657], ["Al", 0.2391, 0.2265, 0.0438], ["Zn", 0.1721, 0.4207, 0.2575], ["O", 0.9728, 0.2097, 0.0282], ["Al", 0.2669, 0.8931, 0.387], ["Al", 0.5498, 0.5139, 0.2364], ["Al", 0.4277, 0.835, 0.008], ["O", 0.1767, 0.338, 0.9613], ["Zn", 0.1961, 0.725, 0.5896], ["O", 0.4814, 0.6016, 0.3356], ["O", 0.7747, 0.316, 0.5016], ["Al", 0.3023, 0.3198, 0.4759], ["O", 0.3706, 0.3926, 0.5829], ["O", 0.6018, 0.9361, 0.723], ["O", 0.1611, 0.8923, 0.2834], ["O", 0.7983, 0.5532, 0.8888], ["O", 0.188, 0.5963, 0.9302], ["O", 0.3361, 0.7561, 0.3534], ["O", 0.6543, 0.6246, 0.1596], ["O", 0.8758, 0.6319, 0.2557], ["Zn", 0.6928, 0.9355, 0.4102], ["O", 0.8344, 0.4469, 0.0985], ["Al", 0.9943, 0.5572, 0.5673], ["Zn", 0.8536, 0.2794, 0.1119], ["Al", 0.1851, 0.8499, 0.1422], ["O", 0.0587, 0.2976, 0.3201], ["O", 0.2073, 0.407, 0.7472], ["Al", 0.6485, 0.7842, 0.1172], ["Al", 0.2802, 0.5125, 0.6399], ["O", 0.7718, 0.1165, 0.6358], ["O", 0.2461, 0.0144, 0.816], ["O", 0.2546, 0.2282, 0.1922], ["O", 0.6131, 0.7969, 0.9569], ["O", 0.5904, 0.0488, 0.4649], ["Al", 0.1365, 0.6077, 0.0712], ["O", 0.4657, 0.9705, 0.9303], ["Al", 0.2462, 0.4616, 0.8804], ["O", 0.3485, 0.6333, 0.5629], ["O", 0.9718, 0.4282, 0.8908], ["Al", 0.4392, 0.0675, 0.4601], ["Al", 0.3925, 0.266, 0.2703], ["O", 0.801, 0.7968, 0.0766], ["O", 0.0388, 0.0753, 0.2134], ["Al", 0.3816, 0.6845, 0.2256], ["O", 0.2971, 0.9131, 0.0526], ["O", 0.9986, 0.9553, 0.4561], ["Al", 0.9241, 0.8421, 0.5317], ["O", 0.4994, 0.3748, 0.7911], ["O", 0.3923, 0.9774, 0.3553], ["Al", 0.4557, 0.3124, 0.9227], ["O", 0.8639, 0.0093, 0.0836], ["O", 0.3349, 0.5731, 0.7723], ["O", 0.743, 0.993, 0.8864], ["Al", 0.8529, 0.9115, 0.9614], ["Al", 0.9285, 0.7587, 0.1498], ["O", 0.5492, 0.754, 0.5182], ["O", 0.12, 0.7483, 0.7638], ["Al", 0.6555, 0.6517, 0.5762], ["Al", 0.707, 0.6855, 0.8671], ["O", 0.1247, 0.0352, 0.655], ["O", 0.1686, 0.0951, 0.0104], ["O", 0.6543, 0.9255, 0.2028], ["Al", 0.7379, 0.2692, 0.6435], ["O", 0.3966, 0.0249, 0.602], ["Zn", 0.6626, 0.4193, 0.88], ["O", 0.7854, 0.8168, 0.4758], ["Al", 0.861, 0.7062, 0.3862], ["Al", 0.0156, 0.0503, 0.0559], ["Al", 0.0188, 0.3229, 0.4617], ["O", 0.1451, 0.5627, 0.5815], ["O", 0.3989, 0.2123, 0.4199], ["O", 0.4771, 0.1507, 0.1918], ["O", 0.9901, 0.9919, 0.9013], ["Zn", 0.5852, 0.0794, 0.6296], ["O", 0.6567, 0.691, 0.7229], ["O", 0.9768, 0.7022, 0.4888], ["O", 0.0441, 0.8675, 0.0948], ["Al", 0.0785, 0.0685, 0.5173], ["Al", 0.2687, 0.9546, 0.6687], ["O", 0.3669, 0.1887, 0.9611], ["Al", 0.7663, 0.0398, 0.195], ["Al", 0.263, 0.7073, 0.8255], ["O", 0.4797, 0.8008, 0.1475], ["O", 0.3795, 0.7122, 0.9385], ["O", 0.7218, 0.189, 0.164], ["Al", 0.096, 0.0577, 0.8039], ["O", 0.7624, 0.5981, 0.4763], ["Al", 0.5856, 0.25, 0.1378], ["O", 0.3353, 0.8192, 0.7288], ["O", 0.1574, 0.3113, 0.5394], ["O", 0.3039, 0.3873, 0.3391], ["O", 0.2277, 0.8799, 0.5327], ["O", 0.7656, 0.3684, 0.7531], ["O", 0.948, 0.4643, 0.4487], ["O", 0.9237, 0.6123, 0.6996], ["O", 0.3736, 0.4374, 0.965], ["Al", 0.1331, 0.1698, 0.2822], ["Al", 0.0123, 0.9473, 0.3049], ["Al", 0.9119, 0.5287, 0.9898], ["O", 0.0645, 0.2145, 0.7928], ["Al", 0.1028, 0.3246, 0.6835], ["O", 0.5874, 0.3046, 0.9947], ["O", 0.8135, 0.0467, 0.3351], ["O", 0.5856, 0.2491, 0.6284], ["O", 0.1806, 0.0952, 0.4046], ["O", 0.5766, 0.5153, 0.6096], ["O", 0.1043, 0.4746, 0.1338], ["O", 0.9853, 0.6492, 0.0472], ["O", 0.9208, 0.8712, 0.6729], ["Al", 0.9637, 0.749, 0.7641], ["Al", 0.6041, 0.9357, 0.8714], ["O", 0.977, 0.4062, 0.6565], ["Zn", 0.4866, 0.8413, 0.65], ["Al", 0.4336, 0.6823, 0.45], ["Al", 0.442, 0.5743, 0.9904], ["Al", 0.7767, 0.5402, 0.1999], ["Zn", 0.8179, 0.1459, 0.4619]]}, "run_times": ["r²SCAN and HSE06 on the channel in our DFT code, 2 runs (3 to 12 atoms): 22 to 28 s each on 16 vCPUs (AMD EPYC, Intel Xeon).", "melt and quench of the film with PET-MAD, 16 runs (156 atoms): 2,107 to 2,993 s each on 4 vCPUs (AMD EPYC).", "relaxation of the sheet on the film with PET-MAD and D3, 16 runs (192 atoms): 374 to 849 s each on 4 vCPUs (AMD EPYC).", "r²SCAN+rVV10 relaxation of the stack in our DFT code, 16 runs (192 atoms): 47 to 209 s each on 16 vCPUs (AMD EPYC, Intel Xeon).", "melt, quench and vibrations of the glass with PET-MAD, on its energy's gradient, 6 runs (132 atoms): 2,473 to 5,121 s each on 4 vCPUs (AMD EPYC, Intel Xeon).", "r²SCAN relaxation of the glass in our DFT code, 6 runs (132 atoms): 145 to 935 s each on 16 vCPUs (AMD EPYC, Intel Xeon).", "levels of the glass in our DFT code, once with HSE06 and twice with dielectric-dependent PBE0, 6 runs (132 atoms): 199 to 347 s each on 16 vCPUs (AMD EPYC, Intel Xeon)."]}